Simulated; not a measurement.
{"formula": "K2NaGdF6", "space_group": "Fm-3m", "property": "effective masses", "method": {"name": "r²SCAN without spin–orbit coupling or phonons, as the bare bands' conductivity masses, averaged over each edge's carriers at 300 K", "program": "The DFT code and BoltzTraP2 26.3.1"}, "notes": ["The distance to the next band is the least at one k-point, among the states within 0.1 eV of the edge.", "A density-of-states mass is that of one band with both spins which would hold as many carriers.", "Spin–orbit coupling on its heavy atoms can change the masses markedly.", "The moments are held in their order, which a real crystal may have lost at 300 K. Another order, even of nearly the same energy, can halve or double a heavy mass.", "The remaining notes are on the crystal's structure and ground state.", "The gap of a halide in r²SCAN is typically 25 to 35% too narrow, by our tests.", "r²SCAN can choose the wrong magnetic order, or give one to a crystal that really has none."], "caution": "Some of these results are doubtful; see the notes after them.", "structure": {"cell": {"a": 8.814}, "sites": [["K", "8c", 0.25, 0.25, 0.25], ["Na", "4a", 0, 0, 0], ["Gd", "4b", 0.5, 0.5, 0.5], ["F", "24e", 0.2511, 0, 0]], "relaxed_in": "r²SCAN", "starting_structure": "a calculated one from the Alexandria database"}, "values": {"electron_mass_mₑ": 3.3, "electron_density_of_states_mass_mₑ": 1.2, "effective_density_of_conduction_states_at_300_K_per_cm3": 3.2e+19, "conduction_bottom_at": "Γ", "distance_to_the_next_conduction_band_of_its_spin_eV": 0.03, "distance_to_the_conduction_bottom_of_the_other_spin_eV": 0.08, "hole_mass_mₑ": 26, "hole_density_of_states_mass_mₑ": 23, "effective_density_of_valence_states_at_300_K_per_cm3": 2.7e+21, "valence_top_at": "Γ", "distance_to_the_next_valence_band_of_its_spin_eV": 0.0, "distance_to_the_valence_top_of_the_other_spin_eV": 0.97}, "ground_state": {"method": "r²SCAN", "program": "dft", "energy_above_hull_meV_per_atom": 71, "magnetic_order": "ferromagnetic", "kind_of_order_is_decided_in_this_method": false}, "notes_on_the_results": {"notes": ["Three bands of one spin meet at the valence top, to within 5 meV.", "The conduction bottom may be gadolinium's empty 4f level, as it chiefly was in 13 of the 29 crystals with Gd and a gap over 4 eV whose edges we analysed. The electrons' masses then depend strongly on where that level falls, and in one repeat a second code's was nearly three times as heavy.", "The remaining notes are on the crystal's structure and ground state.", "The magnetic order is undecided, since the lowest states are too close to rank with confidence.", "The gap depends on the order: in r²SCAN and on the same k-points, another state, with opposed spins and no net moment, has a gap that is 0.07 eV wider."], "on_the_method": {"known_error": "We have no test on magnets or on bands as narrow as its electrons' and holes', whose masses depend strongly on the functional, and whose real carriers often hop as small polarons."}}, "run_times": {"this_property": ["r²SCAN single point with band energies, 3 runs (10 atoms, 6×6×6 k-mesh, spin-polarised): from 19 s (bands at 6 k-points) to 22 s (bands at 20 k-points) on 4 vCPUs (Intel Xeon), summing to 61 s.", "r²SCAN single point with band energies, 3 runs (10 atoms, 6×6×6 k-mesh, spin-polarised): from 6 s (bands at 62 k-points) to 23 s (bands at 320 k-points) on 16 vCPUs, summing to 41 s.", "BoltzTraP2, band interpolation and Boltzmann transport (10 atoms, 15 bands, 92 irreducible k-points): 14 s on 4 vCPUs (Intel Xeon).", "Together these used 16 vCPU-minutes."]}}